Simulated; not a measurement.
{"formula": "CrFeAs4", "space_group": "P2/m", "property": "magnetic ground state among collinear orders", "method": {"name": "r²SCAN", "program": "dft", "known_error": "On metals of V to Ni other than oxides and halides in our tests, it told rightly whether a magnet has a net moment or is an antiferromagnet in 82 of 96, made strong magnets' net moments 14% too large on average, and gave moments to 13 of 22 that have no magnetic order. Its competing phases and elements may have used any of our builds. Put on one zero, their energies agreed within 0.13 meV per atom in nine of ten, but about one magnetic run in fifty ended in another state."}, "notes": ["The moments are spins alone, and a site's is that within a sphere whose radius is about 0.4 of its atom's shortest bond.", "A label such as As1 counts that element's sites, in the structure's order.", "r²SCAN puts the magnetic metals Cr, Fe and Co too low in energy beside many of their compounds, so one that has been made can seem unstable, most of all where that element is among its competing phases.", "Plain r²SCAN's moments in the antiferromagnetic metals that we tested were about right where the measured ones are large, but 1 to 2 μB too high where those are about 2 μB or less. Plain r²SCAN also gives moments, small or large, to many metals that have no magnetic order."], "caution": "Some of these results are doubtful; see the notes after them.", "values": {"magnetic_order": "antiferromagnetic", "kind_of_order_is_decided_in_this_method": true, "net_moment_μB_per_formula_unit": 0.0, "site_moments_μB": {"Cr": [2.51, -2.51], "Fe": [0.91, -0.91], "As1": [0.05, -0.05]}, "list_of_orders": [{"order": "the ground state's order (spins opposed in all of the Cr–Cr pairs at 2.97 Å, half of the Cr–Fe pairs at 4.35 Å, none of the Cr–Cr pairs at 5.37 Å, none of the Fe–Fe pairs at 5.37 Å and all of the Cr–Cr pairs at 6.16 Å)", "energy_meV_per_magnetic_atom": -56}, {"order": "spins opposed in all of the Cr–Cr pairs at 2.97 Å, half of the Cr–Fe pairs at 4.35 Å, all of the Cr–Cr pairs at 5.37 Å, all of the Fe–Fe pairs at 5.37 Å and none of the Cr–Cr pairs at 6.16 Å", "energy_meV_per_magnetic_atom": -54}, {"order": "spins opposed in all of the Cr–Cr pairs at 2.97 Å, half of the Cr–Fe pairs at 4.35 Å, half of the Cr–Cr pairs at 5.37 Å, half of the Fe–Fe pairs at 5.37 Å and half of the Cr–Cr pairs at 6.16 Å", "energy_meV_per_magnetic_atom": -53}, {"order": "parallel spins on Cr with Fe opposed", "energy_meV_per_magnetic_atom": 0}]}, "structure": {"cell": {"a": 5.363, "b": 2.978, "c": 6.18, "beta": 89.89}, "sites": [["Cr", "1a", 0, 0, 0], ["Fe", "1h", 0.5, 0.5, 0.5], ["As", "2m", 0.1821, 0, 0.3759], ["As", "2n", 0.3356, 0.5, 0.8604]], "relaxed_in": "r²SCAN", "starting_structure": "a calculated one from the Materials Project"}, "ground_state": {"method": "r²SCAN", "program": "dft", "energy_above_hull_meV_per_atom": 28}, "notes_on_the_results": {"notes": ["By their coarse meshes of k-points, the list's energies can be several meV off.", "Spins are opposed in all of the Cr–Cr pairs at 2.98 Å and in all of the Fe–Fe pairs at 2.98 Å. The spins form alternating (011) layers, 2.7 Å apart.", "This is the lowest state found from 22 collinear starts. The list's distances and energies, per Cr or Fe atom, are from rougher runs with fewer k-points, on the structure relaxed from parallel spins. With the two compared states relaxed and with the full k-points, this state lies 67 meV per Cr or Fe atom below the state whose large Cr spins are parallel. The list leaves out further states, from −52 up."]}}